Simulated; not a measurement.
{"formula": "Bi2Cu2O2SeS", "space_group": "P4mm", "property": "large polarons", "method": {"name": "r²SCAN, by Fröhlich's model and Feynman's solution of it, from the band masses, the Born charges and the vibrations at Γ", "program": "dft", "known_error": "In our tests on six simple semiconductors and halides, the electrons' coupling lay within 20% of the value that follows from measurements in five (listed by Devreese, arXiv:cond-mat/0004497) and was half of it in CuCl (whose measured phonon we took from memory), and holes, edges of d or f bands and compounds of Pb, Bi or Po weren't tested."}, "notes": ["Spin–orbit coupling is left out. Where an edge is made of the levels of Bi or Se, other than s levels, it can change that carrier's mass severalfold, and the other values change with the mass.", "Masses are in electron masses, at the polar phonons' energy from each band edge, and α is the Fröhlich coupling. The model leaves out short-range forces, which can trap a carrier whatever its α.", "Here k is in the reciprocal vectors of the cell that is given.", "The remaining notes are on the crystal's structure and ground state.", "The ground state's two gaps alone don't show whether spin–orbit coupling has inverted the bands.", "r²SCAN puts Cu's and Ag's filled d levels too high, so such a compound's gap is typically 0.6 to 1.1 eV too narrow, and can close.", "With spin–orbit coupling a gap in r²SCAN is usually too narrow, unless the bands are inverted, so it needn't be nearer the real one than the gap without."], "caution": "Some of these results are doubtful; see the notes after them.", "structure": {"cell": {"a": 3.891, "c": 8.831}, "sites": [["Bi", "1a", 0, 0, 0], ["Bi", "1b", 0.5, 0.5, 0.2859], ["Cu", "2c", 0.5, 0, 0.6604], ["O", "2c", 0.5, 0, 0.1394], ["Se", "1a", 0, 0, 0.4735], ["S", "1b", 0.5, 0.5, 0.8097]], "relaxed_in": "r²SCAN", "starting_structure": "a calculated one from the Open Quantum Materials Database"}, "values": {"electron_frohlich_coupling": null, "electron_polaron_binding_meV": null, "electron_polaron_mass_m_e": null, "hole_frohlich_coupling": null, "hole_polaron_binding_meV": null, "hole_polaron_mass_m_e": null, "mean_longitudinal_polar_phonon_meV": 30}, "ground_state": {"method": "r²SCAN", "program": "dft", "energy_above_hull_meV_per_atom": 0, "magnetic_order": "none"}, "notes_on_the_results": {"notes": ["ε∞ is 11.76 and ε₀ is 104, and 1/ε∞ − 1/ε₀, as a mean over directions, is 0.0744. The longitudinal polar modes that screen most lie between 14 and 59 meV. One mean stands for them only roughly.", "Electrons, at Z: the conductivity mass is 0.28, and α uses ⟨√m⟩² = 0.30. Summed over the polar modes, α is 0.91, and with a mean phonon of 30 meV the length √(ħ/2mω) is 20.7 Å. The polaron is bound by 27.4 meV, and its mass is 0.33. By direction and band, the masses run from about 0.22 to 0.68 or more, so one mass stands for them only roughly. None of these numbers for the electrons counts as a value, since in r²SCAN another valley at Γ, or a flat stretch of the band, lies within 0.05 eV of their edge, and the model leaves that out.", "Holes, at a point near k = (0.18, 0.16, 0.02): the conductivity mass is 0.72, and α uses ⟨√m⟩² = 0.97. Summed over the polar modes, α is 1.65, and with a mean phonon of 30 meV the length √(ħ/2mω) is 11.4 Å. The polaron is bound by 50.3 meV, and its mass is 1.1. With the band's anisotropy, the coupling is taken to add to the polaron's mass as α = 2.29 would in a round band. By direction and band, the masses run from about 0.29 to 2.8 or more, so one mass stands for them only roughly. None of these numbers for the holes counts as a value, since in r²SCAN another valley at a point near k = (0.24, 0, 0.5), or a flat stretch of the band, lies within 0.05 eV of their edge, and the model leaves that out.", "With so narrow a calculated gap, ε∞ and a light band's mass can be far off, and the polarons' values with them.", "Spin–orbit coupling more than halves the gap in r²SCAN, so these values, which leave it out, may be far off."]}, "run_times": {"this_property": ["r²SCAN DFPT Γ-point phonons, permittivity and Born charges with their ground state (8 atoms, 294 k-points, further k-points of its own for the field's response): 65 s on 16 vCPUs (AMD EPYC).", "r²SCAN DFPT Γ-point phonons with their ground state (8 atoms, 1,152 k-points): 90 s on 16 vCPUs (AMD EPYC).", "r²SCAN single point with band energies, 7 runs (8 atoms, 192 k-points): from 10 s (bands at 3 k-points) to 17 s (bands at 49 k-points) on 4 vCPUs (AMD EPYC), summing to 87 s.", "r²SCAN single point with band energies (8 atoms, 192 k-points, bands at 393 k-points): 13 s on 16 vCPUs (AMD EPYC).", "Together these used 51 vCPU-minutes."]}}